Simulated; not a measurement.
{"formula": "Fe3Sn", "space_group": "Pmmn", "property": "plasma frequency and Fermi velocity", "method": {"name": "r²SCAN", "program": "The DFT code and BoltzTraP2 26.3.1", "known_error": "In our tests on 28 metals, its plasma frequencies missed the measured ones by 13% in the median and were mostly too high, most of all in the magnets Fe and FeSn, at 1.7 and 2.6 times the measured."}, "notes": ["BoltzTraP2 interpolated the bands from 777 irreducible k-points. The sums over the Fermi surface are at 300 K, without spin–orbit coupling. The plasma frequency is Drude's, unscreened. All electrons are taken to have one mean free path λ, which isn't calculated. Correlations that make electrons heavier are left out.", "These are the figures of the magnetic order that is given, and can change much with that order.", "The remaining notes are on the crystal's structure and ground state.", "r²SCAN puts the magnetic metals Cr, Fe and Co too low in energy beside many of their compounds, so one that has been made can seem unstable, most of all where that element is among its competing phases. r²SCAN puts grey tin, the reference for Sn, about 0.1 eV per atom too far below white tin, the metal (against the real difference in Mehl et al., arXiv:2010.07168). So a metal's formation energy can be about 0.1 eV too high for each Sn atom, as our fit to measured intermetallics also finds, with a wide scatter. That changes its energy above the hull only where elemental Sn is a competing phase.", "r²SCAN can give a metal moments that are too large, or that the real one lacks, and can choose the wrong order."], "values": {"plasma_frequency_eV": 5.1, "rms_fermi_velocity_1e5_m_per_s": 5.56, "resistivity_times_mean_free_path_1e-16_ohm_m2": 13.9, "lowest_plasma_frequency_eV": 4.75, "highest_plasma_frequency_eV": 5.57, "resistivity_times_mean_free_path_along_best_axis_1e-16_ohm_m2": 11.6, "resistivity_times_mean_free_path_along_worst_axis_1e-16_ohm_m2": 16.4, "spin_polarisation_of_current_percent": 87}, "structure": {"origin_choice": 2, "cell": {"a": 4.385, "b": 5.364, "c": 4.815}, "sites": [["Fe", "2a", 0.25, 0.25, 0.2194], ["Fe", "4e", 0.25, 0.503, 0.646], ["Sn", "2b", 0.25, 0.75, 0.1424]], "relaxed_in": "r²SCAN", "starting_structure": "a guess, made by putting other elements into another crystal's structure, and relaxing or resizing it with learned potentials"}, "ground_state": {"method": "r²SCAN", "program": "dft", "energy_above_hull_meV_per_atom": 115, "magnetic_order": "ferromagnetic"}, "notes_on_the_results": {"notes": ["The plasma frequency is 5.57 eV along a, 4.96 along c and 4.75 along b, with a root mean square of 5.10.", "The resistivity times λ is 11.6 × 10⁻¹⁶ Ω m² along a, 14.7 along b and 16.4 along c, with a harmonic mean of 13.9.", "The mean plasma frequency is 4.93 eV for the majority spin and 1.33 eV for the minority spin, which add in squares. In these sums the two spins have 0.17 and 0.29 states per eV and atom, with root-mean-square velocities of 8.82 and 1.82 × 10⁵ m/s. With one relaxation time, the current's spin polarisation is 87%, in favour of the majority spin.", "The remaining notes are on the crystal's structure and ground state.", "Another structure of this formula, a measured one (COD 1538363) in space group P6_3/mmc, lies 50 meV per atom below the crystal."]}, "run_times": {"this_property": ["r²SCAN single point with band energies, 6 runs (8 atoms, 784 k-points, spin-polarised): from 14 s (bands at 300 k-points) to 32 s (bands at 389 k-points) on 16 vCPUs, summing to 2.2 min.", "BoltzTraP2, band interpolation and Boltzmann transport, 3 runs (8 atoms, 14 bands): from 22 s (777 irreducible k-points) to 25 s (128 irreducible k-points) on 4 vCPUs (AMD EPYC), summing to 70 s.", "Together these used 40 vCPU-minutes."]}}